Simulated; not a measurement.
{"material": "amorphous In₁₃Ge₁₀Se₆₁Te₁₆", "nominal_atomic_percent": {"Ge": 10.0, "In": 13.0, "Se": 61.0, "Te": 16.0}, "how_its_cells_were_made": "A learned potential (a NEP) cooled 6 melts of about 100 atoms (starting temperature 1200 K) at 0.7 K/ps, under 0.3 GPa, and another, PET-MAD, annealed them. VASP, in r²SCAN+rVV10 without spin, then relaxed each glass's atoms and volume at 0 K. The melts were cooled under a load, which was chosen to bring six trial glasses near their measured densities. So fast a quench leaves more disorder than a real glass has, and the composition may really crystallise or unmix.", "cell": "Number 2 of 6. One cell's values scatter about the glass's.", "atoms_in_the_cell": {"Ge": 10, "In": 14, "Se": 62, "Te": 16}, "structure": {"method": "A learned potential's quench, last relaxed in r²SCAN+rVV10 by our DFT code.", "cubic_cell_side_angstrom": 14.611, "positions_angstrom": {"Ge": [[14.11, 9.61, 4.7], [4.92, 1.27, 13.0], [13.25, 1.05, 7.6], [0.07, 8.38, 11.09], [6.96, 0.27, 2.02], [5.1, 11.79, 2.94], [5.16, 7.24, 5.54], [14.29, 7.37, 13.91], [11.84, 1.67, 1.21], [9.87, 10.81, 6.92]], "In": [[12.31, 0.94, 11.75], [0.92, 1.76, 9.95], [11.36, 7.88, 9.24], [10.46, 13.58, 8.51], [6.96, 11.08, 9.69], [6.33, 9.07, 13.46], [12.88, 12.64, 0.34], [3.4, 0.92, 3.08], [1.93, 0.83, 6.42], [14.56, 1.92, 3.65], [1.12, 1.0, 0.03], [10.77, 4.77, 12.22], [8.13, 5.53, 9.93], [9.96, 2.52, 9.59]], "Se": [[5.39, 9.51, 2.26], [13.93, 2.85, 1.21], [4.86, 2.77, 11.14], [7.72, 10.78, 0.19], [2.97, 2.81, 1.13], [9.11, 7.1, 2.23], [11.48, 10.89, 13.61], [11.71, 5.2, 14.56], [1.12, 14.35, 2.37], [1.24, 11.91, 7.0], [0.67, 8.13, 3.19], [9.1, 4.26, 7.87], [9.2, 10.61, 10.9], [10.01, 10.39, 4.56], [10.18, 2.65, 2.65], [6.93, 12.24, 4.4], [3.62, 8.63, 6.65], [2.26, 2.77, 4.71], [9.94, 0.04, 10.77], [8.01, 1.21, 0.12], [9.86, 7.06, 11.24], [13.05, 9.66, 10.03], [14.06, 6.22, 11.84], [8.22, 12.53, 7.49], [7.11, 8.47, 5.1], [11.94, 11.71, 7.6], [5.21, 9.54, 11.16], [5.93, 6.71, 9.16], [14.11, 14.08, 13.1], [8.43, 3.56, 11.65], [4.18, 6.18, 3.67], [12.29, 3.35, 10.53], [5.92, 5.47, 7.14], [11.79, 14.14, 2.14], [0.29, 9.63, 6.95], [12.13, 7.5, 0.26], [1.23, 6.08, 0.64], [4.97, 13.64, 1.39], [5.18, 2.65, 0.32], [5.65, 13.24, 10.59], [9.17, 8.95, 8.18], [0.63, 9.43, 13.19], [3.07, 0.91, 8.76], [3.01, 14.51, 12.85], [7.01, 6.55, 13.5], [6.16, 2.15, 3.32], [2.09, 8.1, 9.83], [14.16, 11.75, 3.7], [13.01, 3.53, 5.08], [3.93, 13.93, 5.23], [13.8, 14.39, 9.59], [8.47, 13.35, 3.01], [11.93, 5.82, 7.79], [3.96, 9.19, 0.3], [10.94, 1.21, 7.18], [14.55, 10.97, 1.48], [14.56, 3.0, 7.85], [0.95, 2.9, 12.29], [3.15, 11.9, 4.27], [10.93, 2.01, 13.71], [14.17, 14.52, 5.72], [6.96, 0.04, 12.91]], "Te": [[1.75, 6.24, 4.56], [3.47, 6.62, 14.27], [11.71, 8.53, 4.69], [3.17, 11.78, 8.56], [7.58, 2.5, 5.49], [1.4, 5.93, 8.78], [11.46, 4.68, 3.47], [5.31, 10.56, 7.14], [4.15, 3.44, 7.86], [8.74, 6.43, 4.62], [3.01, 4.36, 11.81], [9.25, 11.96, 13.11], [6.0, 1.38, 7.35], [14.12, 6.7, 6.86], [7.06, 5.82, 1.3], [4.17, 11.87, 12.18]]}}, "density": {"method": "The volume that VASP's r²SCAN+rVV10 gave after the learned potential's quench.", "known_error": "It was about 4% under the measured density in 32 chalcogenide glasses and films.", "g_per_cm3": 4.94}, "thermal_conductivity": {"method": "Calculated by the harmonic theory of Allen and Feldman, in r²SCAN+rVV10 without spin, by our plane-wave PAW DFT code. That relaxed the cell's atoms again at its volume, to 0.003 eV/Å, and found its force constants by perturbation theory, at 300 eV and Γ. They were interpolated to 4×4×4 wavevectors, with the long-ranged forces of the Born charges. A mode's diffusivity sums its couplings to the others by the heat flux, and we gave that sum's delta function a Gaussian's standard deviation of 0.34 meV, which is four spacings of the lower half of the modes. The modes have Bose–Einstein statistics, and the structure is frozen at every temperature. Anharmonicity, the long free paths of sound waves, any electrons' heat and a film's interfaces are left out.", "known_error": "It usually reads low, and it failed its check on changes. For about 35 chalcogenide glasses and films at room temperature, it gave a median of about 0.75 of the measured value, and 0.6 to 1.15 for eight in ten. Most bulk selenides read about 0.7, as did Ge₂Sb₂Te₅, the best-measured film, while one laboratory's films and two Te-rich glasses mostly read high. It followed the changes among bulk Ge–Ga–Se glasses, but among like tellurides it did worse than assuming none. Other temperatures are unchecked, and many such glasses soften or crystallise below 600 K.", "cautions": ["Some of these results are doubtful; see the notes after them."], "at_300_k_w_per_m_k": 0.149, "along_x_y_and_z_at_300_k_w_per_m_k": [0.151, 0.133, 0.161], "by_temperature_w_per_m_k": {"100 K": 0.137, "150 K": 0.144, "200 K": 0.147, "250 K": 0.148, "300 K": 0.149, "400 K": 0.15, "500 K": 0.15, "600 K": 0.15}, "notes_on_the_results": {"cautions": ["In this cell, some interpolated modes away from Γ are imaginary, and are left out."]}}, "dielectric_response": {"method": "Perturbation theory in r²SCAN+rVV10 by our DFT code, on one shifted k-point, with the ions' part from the harmonic modes at Γ. One soft mode can dominate that part in a cell.", "known_error": "These weren't checked against measurements, and defect levels in a quenched cell's gap can inflate them. In 99 chalcogenide cells the electronic constant was a median 6% above that of a method in VASP, and the static one 9%. In this cell, the program warned that the k-points may be too few for this response.", "electronic_dielectric_constant": 8.91, "static_dielectric_constant": 17.1, "mean_born_charges_e": {"Ge": 2.49, "In": 3.03, "Se": -1.3, "Te": 0.84}}, "run_times": ["r²SCAN+rVV10 relaxation, perturbation theory with a field and Allen–Feldman sums in our DFT code (102 atoms): 1,268 s on 16 vCPUs (AMD EPYC)."]}